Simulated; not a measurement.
{"formula": "In3AlP4", "space_group": "P-43m", "property": "point defect", "of": {"defect": "P vacancy"}, "method": {"name": "r²SCAN supercell at one k-point, searched from several starting structures in PBEsol, corrected for its size, and set against HSE06's band edges", "program": "VASP 6.6.1, with our DFT code for the band edges and the permittivity, and pydefect 0.10.1 for the correction", "known_error": "Seven anion vacancies' levels were 0.6 eV from measured ones on average; formation energies were 0.5 eV off for Schottky and Frenkel pairs, nearly all in halides, and a like calculation of neutral oxygen vacancies was 0.8 eV off."}, "notes": ["The remaining notes are on the crystal's structure and ground state.", "The gap in r²SCAN is typically 20 to 30% too narrow, by our tests."], "caution": "Some of these results are doubtful; see the notes after them.", "structure": {"cell": {"a": 5.793}, "sites": [["In", "3c", 0, 0.5, 0.5], ["Al", "1a", 0, 0, 0], ["P", "4e", 0.2386, 0.2386, 0.2386]], "relaxed_in": "r²SCAN", "starting_structure": "a calculated one from the Alexandria database"}, "values": {"host_band_gap_eV": 2.0, "stable_charges": [3, 1, -1], "further_charges_may_be_stable": true, "transition_levels": [{"charges": "+3/+1", "above_valence_band_eV": 0.22, "below_conduction_band_eV": 1.78}, {"charges": "+1/-1", "above_valence_band_eV": 1.24, "below_conduction_band_eV": 0.77}], "formation_energy_with_fermi_level_at_valence_band_top_eV": {"+3": 0.89, "+2": 1.26, "+1": 1.34, "0": 2.58, "-1": 3.81, "-2": 5.95, "-3": 8.1}, "formation_energy_with_fermi_level_in_mid_gap_eV": 2.34, "growth_for_these_energies": {"favours_the_defect": "most", "chemical_potentials_from_elements_at_0_K_eV": {"P": -0.76}, "in_equilibrium_with": ["the phases into which the crystal would decompose, in its place", "elemental In", "solid AlP from the Materials Project"]}, "opposite_growth": {"chemical_potentials_from_elements_at_0_K_eV": {"P": 0.0}, "in_equilibrium_with": ["the phases into which the crystal would decompose, in its place", "elemental P"], "adds_to_formation_energy_eV": 0.76}, "capture_of_a_carrier": {"charge_before": -1, "captures": "hole", "zero_phonon_line_eV": 1.23, "relaxation_energy_eV": 0.47, "mean_phonon_energy_meV": 17, "huang_rhys_factor": 28.0, "classical_barrier_to_nonradiative_capture_eV": 0.3, "emission_peak_if_radiative_eV": 0.75, "emission_width_at_300_K_eV": 0.37}}, "ground_state": {"method": "r²SCAN", "program": "our DFT code", "energy_above_hull_meV_per_atom": 9, "magnetic_order": "none"}, "notes_on_the_results": {"notes": ["Charges from +3 to −3 were calculated, in a supercell of 48 atoms whose images lie 10.0 Å apart. There, at one mean-value k-point, away from Γ, VASP relaxed 19 defect structures with PBEsol, and then, with r²SCAN, the best at each charge that the defect held. A relaxation stops, often at its first step in the second functional, once it is predicted to gain under 4 meV more in the first or 8 meV in the second, and that gain is counted. One that runs out of steps may have up to 50 meV left. The size correction (after Kumagai and Oba) uses a static permittivity of 11.7.", "Aligned by the mean electrostatic potential, HSE06's valence-band top lies 0.25 eV below r²SCAN's, and its conduction-band bottom 0.06 eV above r²SCAN's, whose gap is 1.69 eV with the supercell's settings. Unless it is said below, a deep level stays put while those edges move, so its depth changes by that edge's shift.", "The level (+3/+1) takes more than one electron at once (negative U), and there the charge +2 lies 0.15 eV higher. The level (+1/−1) takes more than one electron at once, but there the charge 0 lies 0.01 eV higher, so near that a negative U isn't shown.", "At a charge of +3, its nearest Al (at first 2.39 Å away) moves about 0.6 Å outwards, and its 3 nearest In (at first 2.55 Å away) move about 0.5 Å outwards. At a charge of +1, its nearest Al (at first 2.39 Å away) moves about 0.55 Å outwards, and its 3 nearest In (at first 2.55 Å away) move about 0.25 Å inwards. At a charge of −1, its nearest Al (at first 2.39 Å away) moves about 0.05 Å inwards, and its 3 nearest In (at first 2.55 Å away) move by 0.3 to 0.6 Å inwards.", "At a charge of −3 it or the atoms near it can rearrange, but the best such structure that was found misses being stable by 0.28 eV where it comes nearest: its nearest Al (at first 2.39 Å away) moves about 0.3 Å inwards, and its 3 nearest In (at first 2.55 Å away) move by 0.4 to 0.7 Å inwards.", "These energies put the crystal 9 meV per atom above its competing phases of other formulas, which is within the functional's error, so it is taken as level with them, which narrows the chemical potentials' range or fixes them.", "At a charge of −1 the defect can capture a hole from the valence-band top, which frees 1.23 eV. The atoms then move, by 9.0 amu^½ Å in mass-weighted distance, and give 0.47 eV to phonons, so the emission peaks at 0.75 eV. Of that relaxation, 0.04 eV is the correction for the cell's size, mostly for the ions' polarisation beyond it. The motion and its forces are only those within the cell. By the forces that set off that motion, the phonons' mean energy is 17 meV, and so the Huang–Rhys factor is 28. That makes the band 0.21 eV wide at half its height in the cold, and 0.37 eV at 300 K. The two states' parabolas cross 0.30 eV up, which is the classical barrier to capture without light. Any error in HSE06's gap passes into these energies. This capture is at the level (0/−1), 1.23 eV above the valence-band top and 0.78 eV below the conduction-band bottom. That isn't among the levels above, since the state at a charge of 0 misses being stable by 0.01 eV where it comes nearest. In that state, with one unpaired electron and 50% of the atoms' spin on two In, its nearest Al (at first 2.39 Å away) moves about 0.5 Å outwards, and its 3 nearest In (at first 2.55 Å away) move by 0.3 to 0.5 Å inwards. Stiff modes rule the phonons' mean energy, so the Huang–Rhys factor is a lower bound. In our tests in GaN, this method's emission peaks were 0.15 to 0.9 eV too low.", "That near the valence-band top, and at so high a charge, (+3/+1) may not lie in the gap at all, given the error of the correction for the cell's size.", "The size correction reaches 1.7 eV, so the energy at a charge of −3 is less sure. The level (+3/+1) lies inside r²SCAN's own valence band, and would leave the gap if it moved with that edge to HSE06's."]}, "run_times": {"this_property": ["Our DFT code, r²SCAN single point (8 atoms, 54 k-points): 5 s on 4 vCPUs (AMD EPYC).", "Our DFT code, HSE06 single point with band energies (8 atoms, 54 k-points, bands at 1 k-point): 16 s on 16 vCPUs (AMD EPYC).", "Our DFT code, r²SCAN single point with band energies (8 atoms, 5×5×5 k-mesh, bands at 4 k-points): 6 s on 4 vCPUs (AMD EPYC).", "Our DFT code, r²SCAN DFPT Γ-point phonons, permittivity and Born charges with their ground state (8 atoms, 5×5×5 k-mesh, further k-points of its own for the field's response): 20 s on 16 vCPUs (AMD EPYC).", "pydefect, finite-size charge corrections, 23 runs: 2 to 3 s each on 4 vCPUs (AMD EPYC), summing to 49 s.", "Its runs, timed or not, include those on the perfect crystal, and any on an element, but not those behind its hull of competing phases."]}}